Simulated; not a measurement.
{"formula": "LaRhAsN", "space_group": "P4/nmm", "property": "surface energy and work function", "of": {"face": "(1 0 2)", "termination": "half a plane of N, with Rh at 0.71 Å beneath it as cut"}, "method": {"name": "r²SCAN on a slab", "program": "dft", "known_error": "In our r²SCAN tests, work functions were 0.2 eV too low on average and up to 0.7 (37 faces of 16 crystals), and five elements' mean surface energies within 21% of measurement; compounds' are untested."}, "notes": ["The surface stress is rough: in our test on one face of a metal, it went from 0.8 to 1.9 N/m with the mesh and the thickness.", "The cut leaves half of one plane on each side, and a face that ends in a whole plane can have very different values.", "The slab is bare and stoichiometric. A learned potential (PET-OMat) chose its cut and starting positions, from which r²SCAN relaxed it. A reconstruction may have been missed, and no other thickness was tried."], "caution": "Some of these results are doubtful; see the notes after them.", "values": {"surface_energy_J_per_m2": 0.76, "work_function_eV": 3.79, "tensile_surface_stress_averaged_over_directions_N_per_m": -0.5, "outer_atoms_move_out_from_slab_middle_A": {"N": -0.62}}, "structure": {"origin_choice": 2, "cell": {"a": 3.984, "c": 8.604}, "sites": [["La", "2c", 0.25, 0.25, 0.3441], ["Rh", "2a", 0.75, 0.25, 0], ["As", "2c", 0.25, 0.25, 0.8389], ["N", "2c", 0.25, 0.25, 0.6211]], "relaxed_in": "r²SCAN", "starting_structure": "a calculated one from the Alexandria database", "slab": {"atoms": 32, "thickness_A": 11.7, "surface_cell": {"a": 3.98, "b": 11.73, "gamma": 90.0}}}, "ground_state": {"method": "r²SCAN", "program": "dft", "energy_above_hull_meV_per_atom": 0, "magnetic_order": "ferromagnetic", "kind_of_order_is_decided_in_this_method": false}, "notes_on_the_results": {"notes": ["The slab loses the crystal's weak moments, of up to 0.07 μB, so its energy is counted from the crystal without them. A run can lose moments even where they would lower its energy, so a slab with moments may be lower.", "The cut breaks 12.8 La–Rh (3.57 Å), 8.6 La–As (3.23 Å), 8.6 La–La (3.89 to 3.98 Å), 8.6 La–N (2.83 Å), 4.3 As–N (1.87 Å), 4.3 Rh–As (2.43 Å) and 4.3 Rh–Rh (2.82 Å) bonds per nm², for the two new faces together.", "The remaining notes are on the crystal's structure and ground state.", "The magnetic order is undecided, since the lowest states are too close to rank with confidence. DFT often gives a metal weak moments that the real one lacks, so this one's may not be real."]}, "run_times": {"this_property": ["The learned potential PET-OMat, first guess at the structure, which DFT may not use (8 atoms): 7 s on 4 vCPUs (Intel Xeon).", "The learned potential PET-OMat, screening and relaxations of candidate slabs, 3 runs (at most 96 atoms): from 29 s (1 face) to 4.0 min (13 faces) on 16 vCPUs, summing to 5.3 min.", "r²SCAN relaxation in a fixed cell, 6 runs (spin-polarised, cell with vacuum): from 89 s to 5.4 min (both of those: 32 atoms, 40 k-points, 6 steps) on 16 vCPUs, summing to 17 min.", "r²SCAN single point, 10 runs: from 20 s (16 atoms, 800 k-points) to 1.7 min (32 atoms, 100 k-points, cell with vacuum) on 16 vCPUs, summing to 8.1 min.", "r²SCAN single point, 2 runs (8 atoms): 64 s (1,666 k-points) and 99 s (1,610 k-points) on 4 vCPUs (Intel Xeon).", "Together these used 8.2 vCPU-hours.", "These runs were for 3 cuts of its faces together."]}}